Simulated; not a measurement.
{"formula": "Lu2FeS4", "space_group": "Fd-3m", "property": "effective masses", "method": {"name": "r²SCAN without spin–orbit coupling or phonons, as the bare bands' conductivity masses, averaged over each edge's carriers at 300 K", "program": "The DFT code and BoltzTraP2 26.3.1", "known_error": "We have no test on magnets, whose masses depend strongly on the functional."}, "notes": ["The distance to the next band is the least at one k-point, among the states within 0.1 eV of the edge.", "The masses are averaged over magnetic domains.", "The moments are held in their order, which a real crystal may have lost at 300 K. Another order, even of nearly the same energy, can halve or double a heavy mass.", "The remaining notes are on the crystal's structure and ground state.", "r²SCAN can choose the wrong magnetic order, or give one to a crystal that really has none."], "caution": "Some of these results are doubtful; see the notes after them.", "structure": {"origin_choice": 2, "cell": {"a": 10.797}, "sites": [["Lu", "16c", 0, 0, 0], ["Fe", "8b", 0.375, 0.375, 0.375], ["S", "32e", 0.2474, 0.2474, 0.2474]], "relaxed_in": "r²SCAN", "starting_structure": "a measured one from the Crystallography Open Database"}, "values": {"electron_mass_mₑ": 1.3, "electron_density_of_states_mass_mₑ": 1.3, "effective_density_of_conduction_states_at_300_K_per_cm3": 3.7e+19, "distance_to_the_next_conduction_band_of_its_spin_eV": 0.12, "hole_mass_mₑ": 2.3, "hole_density_of_states_mass_mₑ": 2.2, "effective_density_of_valence_states_at_300_K_per_cm3": 7.9e+19, "distance_to_the_next_valence_band_of_its_spin_eV": 0.1}, "ground_state": {"method": "r²SCAN", "program": "dft", "energy_above_hull_meV_per_atom": 49, "magnetic_order": "antiferromagnetic"}, "notes_on_the_results": {"notes": ["The gap of these bands, 0.42 eV, is well under HSE06's, 2.03, but HSE06 can overstate the gaps of such compounds, so either may be the nearer.", "The real crystal may be a metal, without these band edges.", "The magnetic cell is twice as large as the crystal's primitive cell. That folds the bands, so the next band can be the same one, brought from another wavevector.", "The remaining notes are on the crystal's structure and ground state.", "In its magnetic order, a distortion strains the crystal by up to 0.6% and shifts atoms by up to 0.02 Å, which is averaged out in the structure that is given.", "Without a U, the gap in r²SCAN of a compound with moments on an open d shell can be several times too narrow."]}, "run_times": {"this_property": ["r²SCAN single point with band energies, 5 runs (28 atoms, 72 k-points, spin-polarised): from 45 s (bands at 26 k-points) to 3.1 min (bands at 320 k-points) on 16 vCPUs (AMD EPYC), summing to 11 min.", "BoltzTraP2, band interpolation and Boltzmann transport (28 atoms, 12 bands, 297 irreducible k-points): 6 s on 4 vCPUs (AMD EPYC).", "Together these used 2.8 vCPU-hours."]}}